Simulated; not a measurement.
{"property": "hyperfine couplings of a paramagnetic defect, as ESR and ENDOR would see them", "host": "monoclinic HfO₂", "formula": "HfO2", "defect": "Ti on a site of Hf next to an interstitial O", "symbol": "Ti_Hf–O_i", "charge": 1, "spin_S": "1/2", "method": "Every coupling is calculated by DFT, and not measured, in the plane-wave PAW program VASP 6.6.1 (a patched build), with the tensors as in Szász, Hornos, Marsman and Gali (Phys. Rev. B 88, 075202). Each is under its method's name: the screened hybrid HSE06; DD-PBE0, an unscreened hybrid with a share of 1/ε∞ = 0.22 of exact exchange (with ε∞ from r²SCAN in our DFT code); the meta-GGA r²SCAN; or the GGA PBEsol. With less exact exchange a trapped carrier tends to spread further. The cell has 144 sites, on r²SCAN's lattice from our DFT code, with the Γ point alone, a cutoff of 400 eV and the PAW files Hf_sv, O and Ti_sv. The starting structure and the spin came from an earlier search over sites, shapes and spins, in r²SCAN and HSE06 in our DFT code. HSE06 relaxed it at that spin, aiming at forces under 0.05 eV/Å. Each method was then made self-consistent at that one structure and spin, from HSE06's orbitals. The contact term includes VASP's perturbative term for the core's polarisation at O and Ti, which VASP finds with a GGA's potential in every method. It leaves out the frozen core's polarisation at Hf. No quadrupole coupling is given for Hf, as the field gradient there depends too much on the PAW file or on spin–orbit coupling. The calculation is scalar-relativistic, with no spin–orbit coupling, and so has no g shift and no orbital term. It has no vibrations either. Nuclear spins, moments and abundances are from EasySpin's table, after Stone (IAEA INDC(NDS)-0658 and 0650).", "lab_check": "For nuclei other than transition-metal guests' own, the method passed its check against 73 measured couplings of 45 centres: HSE06's median error in a coupling's size was 7%, with 65 within 30%. DD-PBE0's was 7%, r²SCAN's 10% and PBEsol's 19%. HSE06's median error in 16 measured quadrupole couplings' sizes was 8%, and 58 of 71 centres had the point group of their source's model. Signs weren't checked, and many of the measured values were read from abstracts or from others' tables. Another 8 measured centres have no finished calculation.", "known_error": "In tests in HSE06 on a few centres, the largest coupling of the atom with the most spin changed by up to 7% in a cell twice as large (5 centres, in SiC, AlN, Si₃N₄ and HfO₂), by up to 3% with a higher cutoff and finer grids (9 centres), and by under 1% when relaxed further (10). In the first two of those tests, weaker couplings changed by up to 11% and 6%. All of those were at the Γ point. For five more centres in smaller cells of InGaZnO₄, In₂O₃ and ZnO, three of them at a mean-value point, the higher cutoff and finer grids changed none by over 4%. In narrower gaps the spin reaches further, and the errors are larger: for Se⁺ in Si, in PBEsol, 512 sites on a mesh changed the nearest Si's coupling by about 20%, and a weaker one by over a factor of two. Each PAW file was tested on a few small radicals or free ions, against all-electron X2C in PySCF in the same functional, with the coupling's operator by our own code. Each isotope below has VASP's error in a for the worst test with s-like spin, and for the worst with pure p or d spin, whose a comes from polarisation alone, where there was such a test. Those errors are percentages of the all-electron HSE06 value, and a positive one lies on the side away from zero. With p or d spin, much of r²SCAN's and PBEsol's difference from HSE06 in a is this error in the core's treatment, so b and the atoms' spins compare the functionals more fairly. The field gradients weren't tested in that way. Quadrupole couplings of B, Zn, Ga, Ge and In may be somewhat off. Searching 61 defects again, with three times the random moves, found a lower state at 7 of their 183 stable charges (4%).", "definitions": "Couplings are for H = S·A·I, with the state's whole spin S, and include the sign of the isotope's magnetic moment. The isotropic part a is the contact term. The axial part b is half of the dipolar principal value of largest size, so an axial tensor has a + 2b along its axis and a − b across it. At g = 2, 28.0 MHz splits a line by 1 mT. Vzz is the electric field gradient's principal value of largest size, and η is |Vxx − Vyy|/|Vzz|. In the methods other than HSE06, b and Vzz are from the principal values whose axes lie nearest to HSE06's. An atom's spin is the net spin, in electrons, of all the space that is nearer to it than to any other atom, so a vacancy's is shared among its neighbours. The parts by angular momentum are those within its PAW sphere, which misses much of a diffuse orbital and can take in some of a neighbour's. Places are in Å from the defect's middle. They and the axes are in the Cartesian frame of the primitive cell below. A small v is a vacancy.", "structure_in_HSE06": {"in_words": "One O lies between the sites, with 1 O at 1.36 Å and 3 Hf at 2.17 to 2.75 Å. One Ti lies on a 7-fold site of Hf, with 7 O at 1.88 to 2.28 Å. Those two atoms are 2.96 Å apart.", "atoms_as_element_x_y_z_spin": ["O -0.72 1.23 -0.38 0.55", "Ti 0.72 -1.23 0.38 -0.01", "O -0.95 0.00 0.13 0.20", "O -0.56 -2.44 1.04 0.00", "O 2.11 -2.19 -0.58 0.00", "O 1.20 0.29 1.68 0.00", "O 1.72 -2.14 1.96 0.00", "O -0.17 -1.73 -1.44 0.01", "Hf -2.45 1.65 0.87 -0.01", "O -0.73 2.78 1.22 0.16", "O 1.68 0.41 -0.87 0.00", "O -0.69 0.73 -2.65 0.08", "O -0.21 3.44 -1.53 0.00", "Hf 0.96 1.91 -2.25 0.00", "Hf -1.92 -0.72 -1.90 0.00", "O -3.34 0.48 -0.83 0.00", "O -3.05 3.04 -0.61 0.00"]}, "spin_on_all_atoms_by_element": {"HSE06": {"Hf": -0.02, "O": 1.03, "Ti": -0.01}, "DD-PBE0": {"Hf": -0.02, "O": 1.03, "Ti": -0.01}, "r²SCAN": {"Hf": -0.02, "O": 1.03, "Ti": -0.01}, "PBEsol": {"Hf": -0.01, "O": 1.01, "Ti": -0.01}}, "isotopes": {"¹⁷O": {"I": "5/2", "γ/2π_MHz/T": -5.774, "Q_barn": -0.0256, "natural_abundance_percent": 0.038, "tests_on_radicals": {"with s-like spin": {"all_electron_a_in_HSE06_MHz": -275, "VASP's_error_percent": {"HSE06": 3, "r²SCAN": 15, "PBEsol": 6}}, "with pure p spin": {"all_electron_a_in_HSE06_MHz": -58.8, "VASP's_error_percent": {"HSE06": 5, "r²SCAN": 69, "PBEsol": 19}}, "VASP's_error_in_b_in_HSE06_percent": 2}}, "⁴⁷Ti": {"I": "5/2", "γ/2π_MHz/T": -2.404, "Q_barn": 0.302, "natural_abundance_percent": 7.44, "tests_on_radicals": {"with pure d spin": {"all_electron_a_in_HSE06_MHz": 54.8, "VASP's_error_percent": {"HSE06": 21, "r²SCAN": -7}}, "with s-like spin": {"all_electron_a_in_HSE06_MHz": -40.1, "VASP's_error_percent": {"HSE06": -18, "r²SCAN": 28, "PBEsol": -20}}, "VASP's_error_in_b_in_HSE06_percent": 6}}, "¹⁷⁷Hf": {"I": "7/2", "γ/2π_MHz/T": 1.728, "Q_barn": 3.37, "natural_abundance_percent": 18.6, "tests_on_radicals": {"with pure d spin": "none", "with s-like spin": {"all_electron_a_in_HSE06_MHz": 511, "VASP's_error_percent": {"HSE06": 10, "r²SCAN": 10, "PBEsol": 12}}, "VASP's_error_in_b_in_HSE06_percent": -7}}}, "about_the_shells": "No symmetry was imposed on the runs. The approximate point group has those of the crystal's operations that keep the nearby atoms within 0.07 Å (0.2 Å in a flexible network, if its bonds match), and the main spins and their couplings within 15%, in HSE06 or on a mesh if one was run. Spins and tensors are averaged over it, since the supercell and its k-point often have less symmetry than the defect. Where they split like nuclei by more than that, the group found is too low. A shell is the nuclei of one element that lie about as far from the defect's middle and whose principal values match within about 5% of the largest, by symmetry or by chance. Its values are their mean, and its place, neighbours and axis are those of one of them. Only the defect's own atoms, those with the most spin and the most strongly coupled are given, and none that lies nearly as close to the defect's image in the next cell. The values are for one frozen structure, whose spin can be gathered on fewer atoms than ESR finds. A real centre that hops or tunnels between like distortions shows their average, and one on another of the host's sites may differ.", "approximate_point_group": "C1", "shells": [{"nucleus": "¹⁷O", "count": 1, "role": "the defect's own and the one with the most spin in HSE06", "place_Å": "-0.72 1.23 -0.38", "neighbours": "1 O at 1.36 Å and 3 Hf at 2.17 to 2.75 Å", "spin_on_each_atom": {"HSE06": 0.55, "DD-PBE0": 0.54, "r²SCAN": 0.496, "PBEsol": 0.45}, "spin_in_its_sphere_in_HSE06": {"s": 0.009, "p": 0.498}, "isotropic_a_MHz": {"HSE06": -45.8, "DD-PBE0": -41.9, "r²SCAN": -68.7, "PBEsol": -21.4}, "core's_part_of_a_in_HSE06_MHz": 87.6, "axial_b_MHz": {"HSE06": -102, "DD-PBE0": -100, "r²SCAN": -93.0, "PBEsol": -82.2}, "principal_values_in_HSE06_MHz": [-250, 57.6, 55.3], "axis_of_b_in_HSE06": "0.23 0.35 0.91", "quadrupole_coupling_eQVzz/h_MHz": {"HSE06": 14.4, "DD-PBE0": 14.2, "r²SCAN": 13.4, "PBEsol": 12.3}, "η_in_HSE06": 0.92}, {"nucleus": "⁴⁷Ti", "count": 1, "role": "the defect's own", "place_Å": "0.72 -1.23 0.38", "from_the_nearest_atom_with_the_most_spin_Å": 2.96, "neighbours": "7 O at 1.88 to 2.28 Å", "spin_on_each_atom": {"HSE06": -0.006, "DD-PBE0": -0.005, "r²SCAN": -0.006, "PBEsol": -0.005}, "spin_in_its_sphere_in_HSE06": {"p": -0.001, "d": -0.006}, "isotropic_a_MHz": {"HSE06": 0.57, "DD-PBE0": 0.54, "r²SCAN": 0.93, "PBEsol": 0.32}, "core's_part_of_a_in_HSE06_MHz": -0.33, "axial_b_MHz": {"HSE06": 0.09, "DD-PBE0": 0.09, "r²SCAN": 0.08, "PBEsol": 0.08}, "principal_values_in_HSE06_MHz": [0.75, 0.55, 0.4], "quadrupole_coupling_eQVzz/h_MHz": {"HSE06": 10.6, "DD-PBE0": 10.7, "r²SCAN": 10.7, "PBEsol": 10.5}, "η_in_HSE06": 0.69}, {"nucleus": "¹⁷O", "count": 1, "place_Å": "-0.95 0.00 0.13", "from_the_nearest_atom_with_the_most_spin_Å": 1.36, "neighbours": "1 O at 1.36 Å, 1 Ti at 2.10 Å and 2 Hf at 2.35 to 2.37 Å", "spin_on_each_atom": {"HSE06": 0.199, "DD-PBE0": 0.2, "r²SCAN": 0.196, "PBEsol": 0.195}, "spin_in_its_sphere_in_HSE06": {"s": 0.004, "p": 0.167}, "isotropic_a_MHz": {"HSE06": -23.6, "DD-PBE0": -21.7, "r²SCAN": -30.4, "PBEsol": -11.4}, "core's_part_of_a_in_HSE06_MHz": 30.4, "axial_b_MHz": {"HSE06": -39.2, "DD-PBE0": -39.0, "r²SCAN": -37.3, "PBEsol": -35.1}, "principal_values_in_HSE06_MHz": [-102, 18.8, 12.4], "axis_of_b_in_HSE06": "0.20 0.38 0.90", "quadrupole_coupling_eQVzz/h_MHz": {"HSE06": -15.1, "DD-PBE0": -15.0, "r²SCAN": -14.9, "PBEsol": -13.9}, "η_in_HSE06": 0.27}, {"nucleus": "¹⁷O", "count": 1, "place_Å": "-0.73 2.78 1.22", "from_the_nearest_atom_with_the_most_spin_Å": 2.22, "neighbours": "3 Hf at 2.06 to 2.12 Å and 1 O at 2.22 Å", "spin_on_each_atom": {"HSE06": 0.158, "DD-PBE0": 0.161, "r²SCAN": 0.175, "PBEsol": 0.176}, "spin_in_its_sphere_in_HSE06": {"s": 0.005, "p": 0.139}, "isotropic_a_MHz": {"HSE06": -28.5, "DD-PBE0": -27.2, "r²SCAN": -34.9, "PBEsol": -19.4}, "core's_part_of_a_in_HSE06_MHz": 23.1, "axial_b_MHz": {"HSE06": -27.2, "DD-PBE0": -27.5, "r²SCAN": -29.4, "PBEsol": -28.2}, "principal_values_in_HSE06_MHz": [-82.9, -1.41, -1.1], "axis_of_b_in_HSE06": "-0.22 0.72 0.66", "quadrupole_coupling_eQVzz/h_MHz": {"HSE06": -1.53, "DD-PBE0": -1.58, "r²SCAN": -1.79, "PBEsol": -1.81}, "η_in_HSE06": 0.56}, {"nucleus": "¹⁷O", "count": 1, "place_Å": "-0.69 0.73 -2.65", "from_the_nearest_atom_with_the_most_spin_Å": 2.33, "neighbours": "3 Hf at 2.04 to 2.13 Å and 1 O at 2.33 Å", "spin_on_each_atom": {"HSE06": 0.082, "DD-PBE0": 0.084, "r²SCAN": 0.094, "PBEsol": 0.098}, "spin_in_its_sphere_in_HSE06": {"s": 0.003, "p": 0.074}, "isotropic_a_MHz": {"HSE06": -20.9, "DD-PBE0": -20.2, "r²SCAN": -24.3, "PBEsol": -16.3}, "core's_part_of_a_in_HSE06_MHz": 12.2, "axial_b_MHz": {"HSE06": -14.6, "DD-PBE0": -14.7, "r²SCAN": -16.2, "PBEsol": -15.9}, "principal_values_in_HSE06_MHz": [-50.1, -6.56, -6.17], "axis_of_b_in_HSE06": "-0.21 0.29 0.93", "quadrupole_coupling_eQVzz/h_MHz": {"HSE06": 1.01, "DD-PBE0": 1.0, "r²SCAN": 0.98, "PBEsol": 0.97}, "η_in_HSE06": 0.23}, {"nucleus": "¹⁷⁷Hf", "count": 1, "place_Å": "-2.45 1.65 0.87", "from_the_nearest_atom_with_the_most_spin_Å": 2.17, "neighbours": "8 O at 2.08 to 2.35 Å", "spin_on_each_atom": {"HSE06": -0.012, "DD-PBE0": -0.012, "r²SCAN": -0.012, "PBEsol": -0.009}, "spin_in_its_sphere_in_HSE06": {"p": -0.001, "d": -0.012}, "isotropic_a_MHz": {"HSE06": -16.3, "DD-PBE0": -15.7, "r²SCAN": -15.4, "PBEsol": -12.6}, "axial_b_MHz": {"HSE06": -0.42, "DD-PBE0": -0.4, "r²SCAN": -0.4, "PBEsol": -0.29}, "principal_values_in_HSE06_MHz": [-17.1, -16.2, -15.5], "axis_of_b_in_HSE06": "0.86 -0.17 -0.48"}, {"nucleus": "¹⁷O", "count": 1, "place_Å": "-0.17 -1.73 -1.44", "from_the_nearest_atom_with_the_most_spin_Å": 3.19, "neighbours": "2 Hf at 2.05 to 2.07 Å and 1 Ti at 2.08 Å", "spin_on_each_atom": {"HSE06": 0.014, "DD-PBE0": 0.014, "r²SCAN": 0.017, "PBEsol": 0.019}, "spin_in_its_sphere_in_HSE06": {"s": 0.001, "p": 0.012}, "isotropic_a_MHz": {"HSE06": -3.83, "DD-PBE0": -3.75, "r²SCAN": -4.78, "PBEsol": -3.63}, "core's_part_of_a_in_HSE06_MHz": 1.97, "axial_b_MHz": {"HSE06": -2.52, "DD-PBE0": -2.59, "r²SCAN": -2.95, "PBEsol": -3.23}, "principal_values_in_HSE06_MHz": [-8.87, -1.45, -1.16], "axis_of_b_in_HSE06": "-0.19 0.62 0.76", "quadrupole_coupling_eQVzz/h_MHz": {"HSE06": 1.93, "DD-PBE0": 1.88, "r²SCAN": 1.68, "PBEsol": 1.57}, "η_in_HSE06": 0.93}, {"nucleus": "¹⁷⁷Hf", "count": 1, "place_Å": "-1.92 -0.72 -1.90", "from_the_nearest_atom_with_the_most_spin_Å": 2.75, "neighbours": "8 O at 2.04 to 2.75 Å", "spin_on_each_atom": {"HSE06": -0.004, "DD-PBE0": -0.003, "r²SCAN": -0.002, "PBEsol": 0.001}, "spin_in_its_sphere_in_HSE06": {"p": 0.001, "d": -0.005}, "isotropic_a_MHz": {"HSE06": 3.22, "DD-PBE0": 3.57, "r²SCAN": 4.11, "PBEsol": 5.24}, "axial_b_MHz": {"HSE06": 1.52, "DD-PBE0": 1.59, "r²SCAN": 1.72, "PBEsol": 2.16}, "principal_values_in_HSE06_MHz": [6.25, 2.15, 1.25], "axis_of_b_in_HSE06": "0.36 0.43 0.83"}], "agreement_between_methods": {"about": "Each is against HSE06. The overlap is 1 − Σ|s − s′|/Σ(|s| + |s′|) over all atoms, and is 1 where their spins are the same. The counts and the mean are over the shells above that have a principal value of 5 MHz or more in HSE06, and the mean is of the changes' sizes, in the principal value whose axis lies nearest to that of HSE06's largest. DD-PBE0 has nearly HSE06's share of exact exchange in this host, so their agreement is little test.", "DD-PBE0": {"overlap_of_the_atoms'_spins": 0.99, "shells_with_the_same_sign_of_a": "7 of 7", "same_strongest_shell": true, "mean_change_in_the_largest_principal_value_percent": 3}, "r²SCAN": {"overlap_of_the_atoms'_spins": 0.94, "shells_with_the_same_sign_of_a": "7 of 7", "same_strongest_shell": true, "mean_change_in_the_largest_principal_value_percent": 11}, "PBEsol": {"overlap_of_the_atoms'_spins": 0.9, "shells_with_the_same_sign_of_a": "7 of 7", "same_strongest_shell": true, "mean_change_in_the_largest_principal_value_percent": 21}}, "host_crystal": {"space_group": "P2_1/c", "primitive_cell_Å": ["5.1136 0.0000 -0.0068", "0.0000 5.1816 0.0000", "-0.8647 0.0000 5.2237"], "supercell_matrix": [[-1, 2, -1], [1, 2, 1], [2, -1, -1]], "nearest_image_Å": 12.4}, "run_times": ["a rough start in PBEsol or PBEsol+U, an HSE06 relaxation, and the couplings in HSE06 and then in the three other methods, in VASP (145 atoms): 9,377 s on 16 vCPUs (AMD EPYC)."]}